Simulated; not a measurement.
{"formula": "FePd3Cu2", "space_group": "P4/mmm", "property": "optical response and colour of a metal", "method": {"name": "r²SCAN", "program": "dft", "known_error": "In our tests on 21 metals, its reflectance near 633 nm missed the measured one by 4 percentage points in the median, but by 19 to 28 in copper, TiN and AuAl₂, and in an earlier test by 38 in VN."}, "notes": ["The spectrum is that of independent particles, without local fields or spin–orbit coupling. The free electrons' damping isn't calculated, but taken as 0.1 eV. The transitions between bands are smeared by 0.1 eV, and their lifetimes, which would smooth peaks and dips, are left out.", "A reflectance is a flat surface's at normal incidence, and the colour is that of its mirror reflection in daylight. They and ε are means over polarisations. The film is free-standing and has that mean ε, and the sunlight is AM1.5G. The sphere is far smaller than the wavelength, and a value for a range is a mean over photon energy.", "r²SCAN puts the filled d bands of Cu too high, so any transitions from them begin too low, in a true metal by some tenths of an eV. These are the figures of the magnetic order that is given, and can change much with that order. The plasma energy and colour can be far off if the moments are false.", "The lowest plasmon is taken as the first energy at which ε₁ rises through zero with an ε₂ under 2, or under 5 if that zero is sharp.", "The remaining notes are on the crystal's structure and ground state.", "r²SCAN puts the magnetic metals Cr, Fe and Co too low in energy beside many of their compounds, so one that has been made can seem unstable, most of all where that element is among its competing phases.", "r²SCAN can give a metal moments that are too large, or that the real one lacks, and can choose the wrong order."], "caution": "The crystal's structure or ground state is in some doubt; see the notes after the results.", "values": {"unscreened_plasma_energy_of_free_electrons_eV": 4.95, "polarisation_of_plasmon_and_onset": "none, as they are those of the mean ε", "lowest_plasmon_eV": null, "interband_onset_eV": null, "reflectance_percent": {"450 nm": 60, "550 nm": 65, "633 nm": 67, "650 nm": 68}, "permittivity_at_633_nm": {"ε1": -12, "ε2": 24}, "interband_ε2": {"0.5 eV": 28, "0.75 eV": 37, "1 eV": 41, "1.25 eV": 46, "1.5 eV": 39, "2 eV": 22, "3 eV": 11, "5 eV": 5.3}, "plasmonic_quality_−ε1/ε2_at_633_nm": 0.5, "colour_CIELAB": {"L*": 84, "a*": 0, "b*": 5, "C*": 5}, "sunlight_absorbed_by_an_opaque_piece_percent": 35, "daylight_through_a_10_nm_film_percent": 21, "width_of_hyperbolic_range_eV": 0.0, "absorption_of_a_small_sphere_in_water_um2_per_um3": {"400 to 700 nm": 16, "700 to 1350 nm": 3.4}, "mean_interband_ε2_from_800_to_2500_nm": 40}, "structure": {"cell": {"a": 3.042, "c": 8.718}, "sites": [["Fe", "1a", 0, 0, 0], ["Pd", "1d", 0.5, 0.5, 0.5], ["Pd", "2h", 0.5, 0.5, 0.1666], ["Cu", "2g", 0, 0, 0.3362]], "relaxed_in": "r²SCAN", "starting_structure": "a calculated one from the Alexandria database"}, "ground_state": {"method": "r²SCAN", "program": "dft", "energy_above_hull_meV_per_atom": 9, "magnetic_order": "ferromagnetic"}, "notes_on_the_results": {"notes": ["The free electrons' plasma energy is 4.95 eV (4.9 across c and 5.0 along c). The mean ε₁ first rises through zero at 0.82 eV, but with an ε₂ of 42 that is too damped to count as a plasmon. The mean ε has no plasmon up to 24 eV.", "Up to 8 eV, the mean ε₂ of the transitions between bands has a local peak of 47 at 1.2 eV. It is already over 1 at 0.3 eV, the lowest energy that is looked at, so no onset is given.", "At 633 nm, depending on the polarisation, it reflects 69% across c and 65% along c, a contrast of 4 points.", "The absorption of a small sphere of it in water has no strong, clear peak between 0.5 and 5 eV, but rises to 94 μm² per μm³ by 5 eV. The sphere's plasmon needs ε₁ near −3.5 and a small ε₂.", "From 1.21 eV to 1.41 eV, ε₁ is negative for one polarisation and positive for another, and that is the widest of several such stretches. But to count as hyperbolic it has to be larger in size than ε₂ in both, and no such range is 0.05 eV wide. Within that stretch it comes nearest at 1.28 eV, where ε is −4.4 + 50i across c and 3.1 + 40i along c.", "The remaining notes are on the crystal's structure and ground state.", "The crystal's relaxation moved far from the starting structure."]}, "run_times": {"this_property": ["r²SCAN single point with independent-particle optics (6 atoms, 1,024 k-points, 103 bands, k·p interpolation between the k-points, spin-polarised): 2.4 min on 4 vCPUs (AMD EPYC)."]}}